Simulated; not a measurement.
{"material": "amorphous Si₄₆B₃₀P₂₄ oxide", "nominal_atomic_percent": {"B": 10.1, "O": 66.33, "P": 8.08, "Si": 15.49}, "how_its_cells_were_made": "The learned potential PET-MAD-S 1.6 cooled 6 melts of about 99 atoms (starting temperature 4200 to 4500 K) at 120 K/ps, with its pressure corrected to DFT's, to 45% of their starting temperature, and then to 300 K in a few ps. VASP, in r²SCAN+rVV10 without spin, then relaxed each glass's atoms and volume at 0 K. Springs kept the hot anions from pairing. So fast a quench leaves more disorder than a real glass has, and the composition may really crystallise or unmix.", "cell": "Number 4 of 6. One cell's values scatter about the glass's.", "atoms_in_the_cell": {"B": 10, "O": 65, "P": 8, "Si": 15}, "structure": {"method": "A learned potential's quench, last relaxed in r²SCAN+rVV10 by our DFT code.", "cubic_cell_side_angstrom": 11.05, "positions_angstrom": {"B": [[7.1, 5.66, 6.42], [0.14, 5.31, 1.51], [3.24, 7.06, 4.74], [10.73, 8.82, 1.16], [2.48, 3.93, 8.43], [6.31, 3.05, 10.66], [7.14, 8.27, 6.68], [3.06, 9.29, 4.41], [1.92, 2.01, 9.97], [1.2, 1.22, 6.08]], "O": [[10.58, 10.5, 9.03], [5.15, 9.38, 9.46], [4.38, 3.57, 5.33], [7.72, 0.3, 1.52], [0.64, 9.77, 1.17], [10.63, 8.06, 4.75], [9.73, 8.81, 0.22], [5.06, 4.38, 3.11], [2.37, 0.55, 1.65], [4.84, 0.81, 1.05], [6.31, 5.29, 5.09], [7.03, 9.26, 7.64], [7.08, 10.94, 4.02], [1.92, 2.74, 8.84], [10.83, 4.41, 9.56], [6.0, 3.56, 9.42], [1.21, 0.23, 7.0], [3.89, 5.85, 4.67], [1.01, 6.6, 9.08], [2.95, 9.69, 8.29], [4.45, 0.67, 8.68], [10.48, 4.49, 4.52], [0.85, 1.22, 10.32], [10.13, 1.95, 8.76], [3.13, 6.82, 7.66], [2.4, 1.84, 5.81], [9.1, 1.5, 3.47], [7.34, 2.18, 10.78], [2.58, 4.16, 7.1], [5.68, 3.57, 0.7], [10.95, 6.22, 6.5], [7.5, 4.57, 2.31], [3.24, 10.54, 10.59], [0.31, 0.01, 3.39], [10.75, 7.83, 2.12], [7.37, 10.72, 9.94], [2.46, 9.58, 3.22], [8.45, 5.39, 6.08], [7.56, 8.69, 5.45], [3.24, 7.19, 10.26], [8.78, 9.12, 3.24], [1.88, 4.13, 4.59], [9.43, 10.67, 5.2], [8.95, 6.48, 3.41], [0.47, 2.74, 2.96], [3.9, 8.19, 4.44], [1.92, 7.02, 4.99], [0.7, 5.81, 0.34], [6.5, 4.76, 7.4], [2.83, 9.96, 5.57], [7.52, 8.13, 9.92], [6.59, 2.25, 2.93], [8.38, 4.04, 8.88], [10.33, 3.81, 7.03], [0.06, 1.6, 5.43], [9.9, 4.92, 1.48], [6.84, 6.98, 6.89], [8.12, 6.75, 0.95], [0.93, 5.19, 2.62], [7.2, 2.27, 7.48], [0.98, 8.64, 6.89], [3.01, 1.99, 10.81], [2.79, 4.89, 9.34], [9.73, 6.59, 9.94], [9.56, 0.86, 10.89]], "P": [[2.8, 6.5, 9.06], [3.48, 0.71, 0.56], [10.54, 0.74, 9.68], [4.99, 4.81, 4.59], [4.02, 10.42, 9.18], [7.0, 3.54, 8.18], [0.64, 4.01, 3.66], [0.05, 5.88, 9.97]], "Si": [[9.87, 3.52, 8.53], [6.78, 9.4, 9.22], [2.79, 3.38, 5.73], [2.01, 9.88, 6.97], [7.62, 1.0, 2.97], [10.26, 0.75, 4.34], [8.58, 5.68, 2.06], [9.98, 5.02, 6.01], [1.42, 10.5, 2.4], [7.93, 0.7, 11.03], [0.63, 7.49, 5.83], [8.17, 9.87, 4.57], [8.74, 7.63, 10.8], [6.22, 3.62, 2.22], [9.77, 7.87, 3.42]]}}, "density": {"method": "The volume that VASP's r²SCAN+rVV10 gave after the learned potential's quench.", "known_error": "It was 4% from the measured density (root mean square) in 45 oxide glasses and dense films.", "g_per_cm3": 2.24}, "thermal_conductivity": {"method": "Calculated by the harmonic theory of Allen and Feldman, in r²SCAN+rVV10 without spin, by our plane-wave PAW DFT code. That relaxed the cell's atoms again at its volume, to 0.003 eV/Å, and found its force constants by perturbation theory, at 500 eV and Γ. They were interpolated to 4×4×4 wavevectors, with the long-ranged forces of the Born charges. A mode's diffusivity sums its couplings to the others by the heat flux, and we gave that sum's delta function a Gaussian's standard deviation of 1.7 meV, which is four spacings of the lower half of the modes. The modes have Bose–Einstein statistics, and the structure is frozen at every temperature. Anharmonicity, the long free paths of sound waves, any electrons' heat and a film's interfaces are left out.", "known_error": "It usually reads low, and it failed its check on films. For about 55 bulk oxide glasses at room temperature, it gave a median 0.8 of the measured value, and 0.65 to 1.1 for eight in ten. About a quarter of those were measured as diffusivities, which we multiplied by our own heat capacities. For 19 oxide and nitride films the median was 0.8 too, but that range was 0.5 to 1.6, and it predicted the changes between one laboratory's films no better than assuming none. In–Zn and In–Ga–Zn oxides read 0.45 to 0.75, and no oxide of Hf or Zr could be checked. Other temperatures are nearly unchecked, and the cold values can be much lower still, as Si₃N₄'s was at 100 K.", "at_300_k_w_per_m_k": 0.707, "along_x_y_and_z_at_300_k_w_per_m_k": [0.661, 0.688, 0.772], "by_temperature_w_per_m_k": {"100 K": 0.36, "150 K": 0.489, "200 K": 0.583, "250 K": 0.653, "300 K": 0.707, "400 K": 0.785, "500 K": 0.836, "600 K": 0.872}}, "dielectric_response": {"method": "Perturbation theory in r²SCAN+rVV10 by our DFT code, on a shifted 2×2×2 mesh, with the ions' part from the harmonic modes at Γ. One soft mode can dominate that part in a cell.", "known_error": "These weren't themselves checked against measurements. In 356 oxide cells both constants were a median 2% above those of a method in VASP, whose static constant erred by about 25% against measured oxides. That one was 1.6 to 1.8 times too high for five of nine films with much La or Zr, and only 0.4 to 0.6 of the four highest measured constants, those of Nb₂O₅, SrTa₂O₆, LaLuO₃ and a bismuth borate.", "electronic_dielectric_constant": 2.2, "static_dielectric_constant": 4.08, "mean_born_charges_e": {"B": 2.32, "O": -1.55, "P": 3.44, "Si": 3.31}}, "run_times": ["r²SCAN+rVV10 relaxation, perturbation theory with a field and Allen–Feldman sums in our DFT code (98 atoms): 376 s on 16 vCPUs (AMD EPYC)."]}